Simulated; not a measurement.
{"formula": "RbYMnSe3", "space_group": "Cmcm", "property": "relaxed structure and formation energy", "method": {"name": "r²SCAN+rVV10", "program": "dft"}, "notes": ["A learned potential took the relaxation's first steps, and DFT finished it. No distortion of lower symmetry was looked for, except any that an order of spins or orbitals brings, so the crystal may be unstable against one.", "The hull is built from a list of measured and predicted phases of these elements, in the same method. Most of those were relaxed by a learned potential and then loosely by DFT, which in a few left the potential's cell as it was.", "In our tests the cohesive energies of 22 transition metals missed by 0.4 eV per atom on average, and a compound carries its elements' errors in proportion.", "A label such as Se1 counts that element's sites, in the structure's order.", "Its gap is called direct or indirect in the zone of the magnetic cell, which is twice as large as the crystal's primitive cell and folds its bands.", "Without a U, the gap in r²SCAN+rVV10 of a compound with moments on an open d shell can be several times too narrow.", "r²SCAN+rVV10 can choose the wrong magnetic order, or give one to a crystal that really has none."], "structure": {"cell": {"a": 4.16, "b": 15, "c": 10.982}, "sites": [["Rb", "4c", 0, 0.2579, 0.25], ["Y", "4a", 0, 0, 0], ["Mn", "4c", 0, 0.5393, 0.25], ["Se", "4c", 0, 0.9408, 0.25], ["Se", "8f", 0, 0.3746, 0.5575]], "relaxed_in": "r²SCAN+rVV10", "before_relaxation": {"source": "a calculated one from the Alexandria database", "space_group": "Cmcm", "cell": {"a": 4.215, "b": 15.527, "c": 11.079}, "sites": [["Rb", "4c", 0, 0.2556, 0.25], ["Y", "4a", 0, 0, 0], ["Mn", "4c", 0, 0.5359, 0.25], ["Se", "4c", 0, 0.9398, 0.25], ["Se", "8f", 0, 0.3793, 0.56]]}}, "values": {"formation_energy_eV_per_atom": -1.673, "energy_above_hull_meV_per_atom": 0, "cohesive_energy_eV_per_atom": 4.46, "band_gap_eV": 2.07, "gap_is_direct": false, "least_direct_gap_eV": 2.12, "density_g_per_cm3": 4.52, "volume_Å3_per_atom": 28.55, "magnetic_order": "antiferromagnetic", "kind_of_order_is_decided_in_this_method": true, "net_moment_μB_per_formula_unit": 0.0, "dimensions_of_bonding": 3, "is_polar": false, "nearest_neighbours_Å": {"Mn–Se": 2.48, "Y–Se": 2.87, "Rb–Se": 3.44}, "neighbours": {"Rb": "8 Se (2 at 3.44, 4 at 3.57 and 2 at 3.80 Å)", "Y": "6 Se (4 at 2.87 and 2 at 2.89 Å) [YSe₆ octahedron]", "Mn": "4 Se (2 at 2.48 and 2 at 2.55 Å) [MnSe₄ tetrahedron, angles 108 to 117°]", "Se1": "2 Mn at 2.55 Å (109° apart), 2 Y at 2.89 Å and 2 Rb at 3.44 Å", "Se2": "1 Mn at 2.48 Å, 2 Y at 2.87 Å and 3 Rb (2 at 3.57 and 1 at 3.80 Å)"}, "shortest_distances_of_other_pairs_Å": {"Y–Mn": 3.49, "Rb–Mn": 3.88}, "lowest_mixture_of_other_formulas": [{"formula": "RbYSe2", "space_group": "R-3m", "share_of_atoms": 0.667, "formation_energy_eV_per_atom": -2.043, "structure_is_by_analogy": true}, {"formula": "MnSe", "space_group": "P6_3/mmc", "share_of_atoms": 0.333, "formation_energy_eV_per_atom": -0.93, "structure_is_from": "the Materials Project"}], "energy_above_that_mixture_meV_per_atom": -1}, "notes_on_the_results": {"notes": ["Through its 6 Se, Y shares edges with 2 Y and 4 Mn, and corners with 2 Y (Y–Se–Y 144°). Through its 4 Se, Mn shares edges with 4 Y, and corners with 2 Mn (Mn–Se–Mn 109°). That count leaves out Rb.", "The formation energy is relative to bcc Rb, hcp Y (ferromagnetic in r²SCAN+rVV10, unlike the real metal; the moments lower that metal by about 40 meV per Y atom), antiferromagnetic δ-Mn (lower in r²SCAN+rVV10 than its usual form) and trigonal Se.", "No other structure of this formula was found to lie lower."], "on_the_method": {"known_error": "On compounds with a large volume per atom in our tests, it missed measured formation enthalpies by 0.06 eV per atom and volumes by 1.7% on average. Its competing phases and elements may have used any of our builds. Put on one zero, their energies agreed within 0.13 meV per atom in nine of ten, but about one magnetic run in fifty ended in another state."}}, "run_times": {"relaxation_and_ground_state": ["The learned potential PET-OMat, first guess at the structure, which DFT may not use (12 atoms): 8 s on 4 vCPUs (Intel Xeon).", "r²SCAN+rVV10 single point, 7 runs (spin-polarised): from 16 s (12 atoms, 24 k-points, light settings) to 48 s (12 atoms, 48 k-points) on 4 vCPUs (Intel Xeon), summing to 3.1 min.", "r²SCAN+rVV10 single point, 7 runs (spin-polarised): from 7 s (24 atoms, 12 k-points, light settings) to 60 s (24 atoms, 60 k-points) on 16 vCPUs, summing to 1.9 min.", "r²SCAN+rVV10 relaxation, 2 runs (spin-polarised): 12 s (12 atoms, 48 k-points, 6 steps) and 45 s (24 atoms, 16 k-points, 5 steps) on 16 vCPUs.", "r²SCAN+rVV10 single point with band energies, 3 runs (24 atoms, 60 k-points, spin-polarised): from 36 s (bands at 10 k-points) to 69 s (bands at 70 k-points) on 16 vCPUs (AMD EPYC), summing to 2.8 min.", "Together these used 1.7 vCPU-hours."]}}